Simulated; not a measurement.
{"pair": "Mo–Ta", "atomic_numbers": [42, 73], "series": ["Short-range repulsion between Mo and another atom", "Short-range repulsion between Ta and another atom"], "about": "The energy of two neutral atoms as they're pushed together, over that of the separate atoms in the same method. It sets how an ion scatters and slows in plasma etching, sputtering and implantation. Each value is that of the lowest electronic state found with the nuclei at rest. A real collision can be too fast to stay in that state, and can eject electrons, and in a solid the neighbours change the last few eV.", "method": "All-electron calculations in PySCF, spin-unrestricted, with scalar relativity (spin-free X2C), Gaussian nuclei, density fitting and no spin–orbit coupling. The basis is Dyall's uncontracted all-electron triple-zeta one, to which we added even-tempered diffuse functions, and d and f functions in its gaps. It has no counterpoise correction. Of the functionals, r²SCAN is the main one, and only ωB97M-V has a term for dispersion.", "search": "At each distance r²SCAN searched the spins and the numbers of filled σ, π, δ and φ orbitals, in the like double-zeta basis, with real orbitals and the symmetry C2v. It moved one electron at a time, tried the neighbouring distances' configurations and orbitals, and tried opposite spins on the two atoms. The other methods ranked up to twelve of its configurations within 2 eV of its lowest, in that basis. Its own lowest few and each of theirs were then run in the triple-zeta basis, where each method gives its lowest. They all start from r²SCAN's orbitals, so they can miss a state that it puts higher or lacks, as where Hartree–Fock would part the two spins further, or slide into another of the same symmetry. No solution's stability was tested, so one may be a saddle point, and too high. For each free atom, up to eight within 2 eV were run in every method. A d-block atom was also run from every high-spin filling of its s and d orbitals, and of their hybrids. Under about 100 eV, Hartree–Fock then made a like search of its own for the pair, and gives the lower of its two results. MP2 and CCSD(T) weren't run on that search's states.", "correlated_methods": "CCSD(T) is unrestricted MP2 in the triple-zeta basis, plus the difference between CCSD(T) and MP2 in the double-zeta one, without its highest empty orbitals. For the pair it's the lowest over the configurations that are lowest in r²SCAN, ωB97M-V or MP2. A run with an amplitude over 0.6 has broken down, and isn't counted, for the pair or for an atom. CCSD(T) also needs the same Hartree–Fock determinant in both bases. So under 100 eV it isn't given where a jump in the difference between their MP2 correlation energies suggests otherwise, as at about 0.2% of points. MP2 and CCSD(T) correlate the outer 37 of the 115 electrons, and are given only at distances where a gap still lies between those and the rest. In MP2 tests of four heavy pairs that freeze shallow shells, that raised the repulsion by up to 4% at 20 to 110 eV, and by up to 16% at a few eV.", "formulas": "ZBL, Kr–C and Molière aren't calculations of this pair. They're the general screened Coulomb formulas that simulators of sputtering and implantation use, with the last two on Firsov's screening length, as in SDTrimSP's manual (Mutzke et al., report IPP 2019-02).", "numerical_checks": "A sample of 89 pairs was searched again, about twice as widely. Atoms with open d shells are the hardest to search, and there is one such atom in 39 of those pairs, and two in 14. Of the sample's 1845 distances, the second search was over 0.05 eV lower at 5 (at worst by 0.08 eV, for Mg–La at 2.2 Å, or 4% of its energy of 2.11 eV), and the first at 4 (at worst by 0.12 eV, for Br–Zr at 2 Å, or 7.1% of its energy of -1.67 eV). At 24 test geometries of 12 pairs, a much finer grid, exact integrals on the same density, and dropping fewer nearly dependent functions each moved r²SCAN's repulsion by at most 0.004 eV, and at most 0.7%.", "lab_check": "This sort of pair hasn't been checked against measurements, which we have only for pairs of noble gases. Pairs of noble gases missed our check against 26 curves of 14 pairs, which were fitted to the scattering of fast beams between 1954 and 1974, and mostly come from one review (Leonas, Sov. Phys. Usp. 15, 266 (1973)). At the middles of those curves, from 0.4 to 78 eV, r²SCAN's closest approach is off by a mean 5.4% (the mark was 5%, the signed mean is +3.7% and the worst 13%), CCSD(T)'s by 5.4% and the ZBL formula's by 9.7%. In its changes between pairs, of a mean 0.61 Å, r²SCAN is off by 21% (the mark was a third), with the right sign in 219 of the 222 over 0.1 Å.", "doubts": ["All the methods lack spin–orbit coupling, which is strong in Ta. In rough tests of six pairs with W, Pt, Pb or Bi (smeared r²SCAN without spin, in the double-zeta basis), it raised the repulsion by 8 to 48% at 2 to 5 eV, and moved it by up to 5% near 35 eV, and by at most 0.6% over 200 eV. So the last few eV are probably too low, and the free atom's spin needn't be the real one's.", "Some of these results are doubtful; see the notes after them."], "free_atoms_in_r²SCAN": {"Mo": {"spin": 6, "highest_filled_level_eV": -4.82}, "Ta": {"spin": 3, "highest_filled_level_eV": -4.72}}, "energies_eV": [{"distance_Å": 0.35, "r²SCAN": 10260.9, "LDA": 10238.5, "PBE0": 10255.3, "ωB97M-V": 10260.2, "Hartree–Fock": 10268.7, "ZBL": 11249.3, "Kr–C": 10107.7, "Molière": 11574.6}, {"distance_Å": 0.4, "r²SCAN": 7028.2, "LDA": 7009.1, "PBE0": 7023.8, "ωB97M-V": 7028.0, "Hartree–Fock": 7036.6, "ZBL": 7730.0, "Kr–C": 6878.0, "Molière": 8239.7}, {"distance_Å": 0.45, "r²SCAN": 4920.5, "LDA": 4904.3, "PBE0": 4916.7, "ωB97M-V": 4919.5, "Hartree–Fock": 4926.8, "ZBL": 5462.7, "Kr–C": 4808.0, "Molière": 5988.5}, {"distance_Å": 0.5, "r²SCAN": 3458.9, "LDA": 3446.1, "PBE0": 3456.0, "ωB97M-V": 3458.1, "Hartree–Fock": 3462.5, "ZBL": 3949.0, "Kr–C": 3436.6, "Molière": 4419.2}, {"distance_Å": 0.6, "r²SCAN": 1817.8, "LDA": 1808.8, "PBE0": 1816.4, "ωB97M-V": 1817.6, "Hartree–Fock": 1821.5, "ZBL": 2175.2, "Kr–C": 1851.0, "Molière": 2485.9}, {"distance_Å": 0.7, "r²SCAN": 1031.3, "LDA": 1024.0, "PBE0": 1030.4, "ωB97M-V": 1031.4, "Hartree–Fock": 1036.4, "ZBL": 1263.1, "Kr–C": 1051.4, "Molière": 1441.4}, {"distance_Å": 0.8, "r²SCAN": 603.7, "LDA": 597.5, "PBE0": 603.2, "ωB97M-V": 604.1, "Hartree–Fock": 610.1, "ZBL": 762.9, "Kr–C": 620.3, "Molière": 853.7}, {"distance_Å": 0.9, "r²SCAN": 355.6, "LDA": 350.5, "PBE0": 355.4, "ωB97M-V": 356.2, "Hartree–Fock": 362.4, "ZBL": 475.5, "Kr–C": 376.2, "Molière": 513.8}, {"distance_Å": 1.0, "r²SCAN": 210.6, "LDA": 206.2, "PBE0": 210.5, "ωB97M-V": 211.2, "Hartree–Fock": 217.4, "ZBL": 304.2, "Kr–C": 232.7, "Molière": 313.1}, {"distance_Å": 1.1, "r²SCAN": 125.1, "LDA": 121.2, "PBE0": 125.1, "ωB97M-V": 125.7, "Hartree–Fock": 131.9, "ZBL": 199.2, "Kr–C": 146.2, "Molière": 192.7}, {"distance_Å": 1.2, "r²SCAN": 73.66, "LDA": 70.07, "PBE0": 73.68, "ωB97M-V": 74.24, "Hartree–Fock": 80.53, "MP2": 70.51, "CCSD(T)": 73.77, "ZBL": 133.2, "Kr–C": 92.86, "Molière": 119.6}, {"distance_Å": 1.3, "r²SCAN": 42.17, "LDA": 38.72, "PBE0": 42.19, "ωB97M-V": 42.72, "Hartree–Fock": 49.14, "MP2": 38.86, "CCSD(T)": 42.13, "ZBL": 90.72, "Kr–C": 59.52, "Molière": 74.78}, {"distance_Å": 1.4, "r²SCAN": 22.8, "LDA": 19.43, "PBE0": 22.83, "ωB97M-V": 23.33, "Hartree–Fock": 29.87, "MP2": 19.21, "CCSD(T)": 22.59, "ZBL": 62.86, "Kr–C": 38.43, "Molière": 47.02}, {"distance_Å": 1.5, "r²SCAN": 11.05, "LDA": 7.743, "PBE0": 11.13, "ωB97M-V": 11.61, "Hartree–Fock": 18.31, "MP2": 7.106, "CCSD(T)": 10.71, "ZBL": 44.24, "Kr–C": 24.96, "Molière": 29.71}, {"distance_Å": 1.6, "r²SCAN": 4.189, "LDA": 0.928, "PBE0": 4.331, "ωB97M-V": 4.822, "Hartree–Fock": 11.6, "MP2": -0.198, "CCSD(T)": 3.753, "ZBL": 31.57, "Kr–C": 16.29, "Molière": 18.86}, {"distance_Å": 1.8, "r²SCAN": -1.622, "LDA": -4.692, "PBE0": -1.343, "ωB97M-V": -0.776, "Hartree–Fock": 4.93, "MP2": -6.902, "CCSD(T)": -2.176, "ZBL": 16.66, "Kr–C": 7.023, "Molière": 7.688}, {"distance_Å": 2.0, "r²SCAN": -3.303, "LDA": -6.2, "PBE0": -2.96, "ωB97M-V": -2.343, "Hartree–Fock": 2.382, "MP2": -2.952, "CCSD(T)": -3.44, "ZBL": 9.143, "Kr–C": 3.068, "Molière": 3.172}], "closest_approach": {"about": "The turning point of a head-on collision with that energy in the centre-of-mass frame, by interpolating each method's energies.", "values": [{"energy_eV": 1, "distance_Å": {"r²SCAN": 1.68, "LDA": 1.598, "PBE0": 1.687, "ωB97M-V": 1.706, "MP2": 1.579, "CCSD(T)": 1.663, "ZBL": 2.815, "Kr–C": 2.275, "Molière": 2.264}, "formulas'_errors_in_%_of_r²SCAN's_distance": {"ZBL": 67.6, "Kr–C": 35.4, "Molière": 34.8}, "of_the_methods_but_Hartree–Fock": {"spread_in_%_of_r²SCAN's_distance": 7.5, "against_ZBL": "all stop the atoms closer together"}}, {"energy_eV": 3, "distance_Å": {"r²SCAN": 1.626, "LDA": 1.562, "PBE0": 1.63, "ωB97M-V": 1.643, "Hartree–Fock": 1.933, "MP2": 1.549, "CCSD(T)": 1.616, "ZBL": 2.398, "Kr–C": 2.005, "Molière": 2.013}, "formulas'_errors_in_%_of_r²SCAN's_distance": {"ZBL": 47.4, "Kr–C": 23.3, "Molière": 23.8}, "of_the_methods_but_Hartree–Fock": {"spread_in_%_of_r²SCAN's_distance": 5.7, "against_ZBL": "all stop the atoms closer together"}}, {"energy_eV": 10, "distance_Å": {"r²SCAN": 1.512, "LDA": 1.476, "PBE0": 1.513, "ωB97M-V": 1.519, "Hartree–Fock": 1.633, "MP2": 1.471, "CCSD(T)": 1.508, "ZBL": 1.969, "Kr–C": 1.716, "Molière": 1.741}, "formulas'_errors_in_%_of_r²SCAN's_distance": {"ZBL": 30.2, "Kr–C": 13.4, "Molière": 15.1}, "of_the_methods_but_Hartree–Fock": {"spread_in_%_of_r²SCAN's_distance": 3.2, "against_ZBL": "all stop the atoms closer together"}}, {"energy_eV": 30, "distance_Å": {"r²SCAN": 1.357, "LDA": 1.339, "PBE0": 1.357, "ωB97M-V": 1.36, "Hartree–Fock": 1.399, "MP2": 1.339, "CCSD(T)": 1.356, "ZBL": 1.615, "Kr–C": 1.457, "Molière": 1.498}, "formulas'_errors_in_%_of_r²SCAN's_distance": {"ZBL": 19.1, "Kr–C": 7.4, "Molière": 10.4}, "of_the_methods_but_Hartree–Fock": {"spread_in_%_of_r²SCAN's_distance": 1.5, "against_ZBL": "all stop the atoms closer together"}}, {"energy_eV": 100, "distance_Å": {"r²SCAN": 1.143, "LDA": 1.136, "PBE0": 1.143, "ωB97M-V": 1.144, "Hartree–Fock": 1.156, "ZBL": 1.274, "Kr–C": 1.184, "Molière": 1.238}, "formulas'_errors_in_%_of_r²SCAN's_distance": {"ZBL": 11.5, "Kr–C": 3.6, "Molière": 8.3}, "of_the_methods_but_Hartree–Fock": {"spread_in_%_of_r²SCAN's_distance": 0.7, "against_ZBL": "all stop the atoms closer together"}}, {"energy_eV": 300, "distance_Å": {"r²SCAN": 0.932, "LDA": 0.929, "PBE0": 0.932, "ωB97M-V": 0.933, "Hartree–Fock": 0.937, "ZBL": 1.003, "Kr–C": 0.947, "Molière": 1.009}, "formulas'_errors_in_%_of_r²SCAN's_distance": {"ZBL": 7.6, "Kr–C": 1.5, "Molière": 8.2}, "of_the_methods_but_Hartree–Fock": {"spread_in_%_of_r²SCAN's_distance": 0.4, "against_ZBL": "all stop the atoms closer together"}}, {"energy_eV": 1000, "distance_Å": {"r²SCAN": 0.706, "LDA": 0.704, "PBE0": 0.705, "ωB97M-V": 0.706, "Hartree–Fock": 0.707, "ZBL": 0.745, "Kr–C": 0.709, "Molière": 0.769}, "formulas'_errors_in_%_of_r²SCAN's_distance": {"ZBL": 5.6, "Kr–C": 0.5, "Molière": 9.0}, "of_the_methods_but_Hartree–Fock": {"spread_in_%_of_r²SCAN's_distance": 0.2, "against_ZBL": "all stop the atoms closer together"}}, {"energy_eV": 3000, "distance_Å": {"r²SCAN": 0.521, "LDA": 0.52, "PBE0": 0.521, "ωB97M-V": 0.521, "Hartree–Fock": 0.521, "ZBL": 0.545, "Kr–C": 0.521, "Molière": 0.567}, "formulas'_errors_in_%_of_r²SCAN's_distance": {"ZBL": 4.6, "Kr–C": 0.0, "Molière": 8.8}, "of_the_methods_but_Hartree–Fock": {"spread_in_%_of_r²SCAN's_distance": 0.1, "against_ZBL": "all stop the atoms closer together"}}]}, "momentum_transfer_cross_section": {"about": "The classical scattering integral of 1 − cos θ over the impact area, at that energy in the centre-of-mass frame, by our own quadrature. A calculated curve counts only where it's positive, so the pair's attraction is left out. The nuclear stopping is the energy that the moving atom loses to one at rest, integrated over the impact area, and so is that area times half its loss in a head-on collision. It's for the elements' mean masses, and leaves out electronic stopping.", "values": [{"energy_eV": 100, "area_Å²": {"r²SCAN": 4.61, "LDA": 4.55, "PBE0": 4.61, "ωB97M-V": 4.62, "ZBL": 5.87, "Kr–C": 4.98, "Molière": 5.39}, "formulas'_errors_in_%_of_r²SCAN's_area": {"ZBL": 27.2, "Kr–C": 8.1, "Molière": 16.7}, "nuclear_stopping": {"Mo on Ta": {"energy_in_the_laboratory_eV": 153, "eV_Å²": {"r²SCAN": 320.0, "ZBL": 407.0}}, "Ta on Mo": {"energy_in_the_laboratory_eV": 289, "eV_Å²": {"r²SCAN": 603.0, "ZBL": 767.0}}}}, {"energy_eV": 300, "area_Å²": {"r²SCAN": 3.16, "LDA": 3.14, "PBE0": 3.16, "ωB97M-V": 3.16, "ZBL": 3.7, "Kr–C": 3.27, "Molière": 3.66}, "formulas'_errors_in_%_of_r²SCAN's_area": {"ZBL": 17.3, "Kr–C": 3.7, "Molière": 16.0}, "nuclear_stopping": {"Mo on Ta": {"energy_in_the_laboratory_eV": 459, "eV_Å²": {"r²SCAN": 656.0, "ZBL": 770.0}}, "Ta on Mo": {"energy_in_the_laboratory_eV": 866, "eV_Å²": {"r²SCAN": 1240.0, "ZBL": 1450.0}}}}, {"energy_eV": 1000, "area_Å²": {"r²SCAN": 1.88, "LDA": 1.88, "PBE0": 1.88, "ωB97M-V": 1.88, "ZBL": 2.11, "Kr–C": 1.9, "Molière": 2.21}, "formulas'_errors_in_%_of_r²SCAN's_area": {"ZBL": 11.7, "Kr–C": 0.9, "Molière": 17.5}, "nuclear_stopping": {"Mo on Ta": {"energy_in_the_laboratory_eV": 1530, "eV_Å²": {"r²SCAN": 1310.0, "ZBL": 1460.0}}, "Ta on Mo": {"energy_in_the_laboratory_eV": 2886, "eV_Å²": {"r²SCAN": 2460.0, "ZBL": 2750.0}}}}, {"energy_eV": 3000, "area_Å²": {"r²SCAN": 1.06, "LDA": 1.06, "PBE0": 1.06, "ωB97M-V": 1.06, "ZBL": 1.17, "Kr–C": 1.06, "Molière": 1.26}, "formulas'_errors_in_%_of_r²SCAN's_area": {"ZBL": 10.2, "Kr–C": 0.5, "Molière": 19.3}, "nuclear_stopping": {"Mo on Ta": {"energy_in_the_laboratory_eV": 4591, "eV_Å²": {"r²SCAN": 2200.0, "ZBL": 2430.0}}, "Ta on Mo": {"energy_in_the_laboratory_eV": 8658, "eV_Å²": {"r²SCAN": 4150.0, "ZBL": 4580.0}}}}]}, "electronic_states": {"about": "In r²SCAN. The screening is the energy as a share of the bare nuclei's repulsion. The spin is the excess of electrons with one spin over those with the other, or 2S. Where S² is well over S(S + 1), the determinant mixes several spin states, and its spin needn't be the true ground state's. Other methods' spins are given where their lowest configuration's differs. A dipole is positive if the second atom's end is. The next configuration's energy is over the lowest's, and is given only where one that was run lies within 1 eV. It has to differ in its numbers of σ, π, δ or φ electrons, or of doubly filled orbitals.", "values": [{"distance_Å": 0.35, "screening": 0.0813, "electrons": "40 σ, 47 π, 24 δ, 4 φ", "spin": 1, "S²": 0.77, "highest_filled_level_eV": -4.52, "dipole_D": -1.11, "next_configuration_eV": 0.23, "starts_tried": 20}, {"distance_Å": 0.4, "screening": 0.0637, "electrons": "41 σ, 48 π, 22 δ, 4 φ", "spin": 3, "S²": 3.76, "highest_filled_level_eV": -2.93, "dipole_D": -1.15, "next_configuration_eV": 0.96, "starts_tried": 22}, {"distance_Å": 0.45, "screening": 0.0502, "electrons": "43 σ, 48 π, 20 δ, 4 φ", "spin": 1, "S²": 0.75, "highest_filled_level_eV": -2.79, "dipole_D": -0.32, "next_configuration_eV": 0.2, "starts_tried": 22}, {"distance_Å": 0.5, "screening": 0.0392, "electrons": "43 σ, 48 π, 20 δ, 4 φ", "spin": 1, "S²": 0.75, "highest_filled_level_eV": -1.94, "dipole_D": 2.16, "next_configuration_eV": 0.01, "starts_tried": 10}, {"distance_Å": 0.6, "screening": 0.0247, "electrons": "43 σ, 48 π, 20 δ, 4 φ", "spin": 1, "S²": 0.75, "highest_filled_level_eV": -1.93, "dipole_D": -2.91, "next_configuration_eV": 0.11, "starts_tried": 8}, {"distance_Å": 0.7, "screening": 0.0164, "electrons": "43 σ, 48 π, 20 δ, 4 φ", "spin": 1, "S²": 0.75, "highest_filled_level_eV": -1.95, "dipole_D": -6.02, "next_configuration_eV": 0.31, "starts_tried": 6}, {"distance_Å": 0.8, "screening": 0.0109, "electrons": "43 σ, 48 π, 20 δ, 4 φ", "spin": 1, "S²": 0.76, "highest_filled_level_eV": -2.49, "dipole_D": -0.79, "next_configuration_eV": 0.81, "starts_tried": 6}, {"distance_Å": 0.9, "screening": 0.00725, "electrons": "43 σ, 48 π, 20 δ, 4 φ", "spin": 1, "S²": 0.75, "highest_filled_level_eV": -2.72, "dipole_D": -0.25, "starts_tried": 6}, {"distance_Å": 1.0, "screening": 0.00477, "electrons": "43 σ, 48 π, 20 δ, 4 φ", "spin": 1, "S²": 0.75, "highest_filled_level_eV": -2.82, "dipole_D": -0.09, "starts_tried": 6}, {"distance_Å": 1.1, "screening": 0.00312, "electrons": "43 σ, 48 π, 20 δ, 4 φ", "spin": 1, "S²": 0.75, "highest_filled_level_eV": -2.89, "dipole_D": -0.16, "starts_tried": 6}, {"distance_Å": 1.2, "screening": 0.002, "electrons": "43 σ, 48 π, 20 δ, 4 φ", "spin": 1, "S²": 0.75, "highest_filled_level_eV": -2.97, "dipole_D": -0.46, "starts_tried": 18}, {"distance_Å": 1.3, "screening": 0.00124, "electrons": "43 σ, 48 π, 20 δ, 4 φ", "spin": 1, "S²": 0.75, "highest_filled_level_eV": -3.11, "dipole_D": -0.91, "starts_tried": 18}, {"distance_Å": 1.4, "screening": 0.000723, "electrons": "43 σ, 48 π, 20 δ, 4 φ", "spin": 1, "S²": 0.75, "highest_filled_level_eV": -3.32, "dipole_D": -1.33, "starts_tried": 25}, {"distance_Å": 1.5, "screening": 0.000375, "electrons": "43 σ, 48 π, 20 δ, 4 φ", "spin": 1, "S²": 0.75, "highest_filled_level_eV": -3.59, "dipole_D": -1.55, "starts_tried": 30}, {"distance_Å": 1.6, "screening": 0.000152, "electrons": "43 σ, 48 π, 20 δ, 4 φ", "spin": 1, "S²": 0.76, "highest_filled_level_eV": -3.91, "dipole_D": -1.6, "starts_tried": 30}, {"distance_Å": 1.8, "screening": -6.61e-05, "electrons": "44 σ, 48 π, 19 δ, 4 φ", "spin": 1, "S²": 0.78, "highest_filled_level_eV": -4.26, "dipole_D": -1.56, "next_configuration_eV": 0.28, "starts_tried": 40}, {"distance_Å": 2.0, "screening": -0.00015, "electrons": "44 σ, 48 π, 19 δ, 4 φ", "spin": 1, "S²": 1.39, "highest_filled_level_eV": -3.94, "dipole_D": -1.06, "next_configuration_eV": 0.85, "starts_tried": 37}]}, "convergence_with_the_basis": [{"distance_Å": 0.5, "r²SCAN_eV": {"double_zeta": 3481.7, "triple_zeta": 3458.9, "quadruple_zeta": 3452.2}, "triple_over_quadruple_in_%": 0.2}, {"distance_Å": 0.9, "r²SCAN_eV": {"double_zeta": 359.6, "triple_zeta": 355.6, "quadruple_zeta": 352.8}, "triple_over_quadruple_in_%": 0.8}, {"distance_Å": 1.4, "r²SCAN_eV": {"double_zeta": 23.25, "triple_zeta": 22.8, "quadruple_zeta": 22.38}, "triple_over_quadruple_in_%": 1.9}, {"distance_Å": 1.6, "r²SCAN_eV": {"double_zeta": 4.467, "triple_zeta": 4.189, "quadruple_zeta": 4.033}, "triple_over_quadruple_in_%": 3.9}], "against_VASP": {"about": "How close VASP's PAW files can come. These are other runs than those above: r²SCAN without spin and with Fermi smearing of 0.3 eV, for the pair and its atoms, so that both codes treat spin and occupations alike. The values are free energies. VASP had its PBE-made files, a cubic box of 11 Å and the stated cutoff. Its error is against PySCF with all electrons, and includes those of its frozen cores, its overlapping spheres, its cutoff and its box, and that of PySCF's basis. The box's reached 3.5% in tests with Cs, at 3 eV. VASP's error is given as a percentage only where the all-electron repulsion is over 3 eV. A null is a run that didn't converge or finish, as VASP's may not where its spheres overlap far.", "values": [{"distance_Å": 1.1, "all_electrons_eV": 120.2, "VASP_eV": {"Mo and Ta at 400 eV": 14.03, "Mo_pv and Ta_pv at 400 eV": 121.4, "Mo_sv_GW and Ta_sv_GW at 900 eV": 129.0}, "error_in_%": {"Mo and Ta at 400 eV": -88.3, "Mo_pv and Ta_pv at 400 eV": 1.0, "Mo_sv_GW and Ta_sv_GW at 900 eV": 7.3}}, {"distance_Å": 1.2, "all_electrons_eV": 68.83, "VASP_eV": {"Mo and Ta at 400 eV": 2.698, "Mo_pv and Ta_pv at 400 eV": 71.2, "Mo_sv_GW and Ta_sv_GW at 900 eV": 75.51}, "error_in_%": {"Mo and Ta at 400 eV": -96.1, "Mo_pv and Ta_pv at 400 eV": 3.5, "Mo_sv_GW and Ta_sv_GW at 900 eV": 9.7}}, {"distance_Å": 1.3, "all_electrons_eV": 37.36, "VASP_eV": {"Mo and Ta at 400 eV": -4.282, "Mo_pv and Ta_pv at 400 eV": 38.73, "Mo_sv_GW and Ta_sv_GW at 900 eV": 41.35}, "error_in_%": {"Mo and Ta at 400 eV": -111.5, "Mo_pv and Ta_pv at 400 eV": 3.7, "Mo_sv_GW and Ta_sv_GW at 900 eV": 10.7}}, {"distance_Å": 1.4, "all_electrons_eV": 18.01, "VASP_eV": {"Mo and Ta at 400 eV": -8.22, "Mo_pv and Ta_pv at 400 eV": 18.43, "Mo_sv_GW and Ta_sv_GW at 900 eV": 20.09}, "error_in_%": {"Mo and Ta at 400 eV": -145.7, "Mo_pv and Ta_pv at 400 eV": 2.3, "Mo_sv_GW and Ta_sv_GW at 900 eV": 11.6}}, {"distance_Å": 1.5, "all_electrons_eV": 6.275, "VASP_eV": {"Mo and Ta at 400 eV": -10.1, "Mo_pv and Ta_pv at 400 eV": 6.221, "Mo_sv_GW and Ta_sv_GW at 900 eV": 7.306}, "error_in_%": {"Mo and Ta at 400 eV": -260.9, "Mo_pv and Ta_pv at 400 eV": -0.9, "Mo_sv_GW and Ta_sv_GW at 900 eV": 16.4}}, {"distance_Å": 1.6, "all_electrons_eV": -0.616, "VASP_eV": {"Mo and Ta at 400 eV": -10.7, "Mo_pv and Ta_pv at 400 eV": -0.766, "Mo_sv_GW and Ta_sv_GW at 900 eV": -0.101}}, {"distance_Å": 1.8, "all_electrons_eV": -6.68, "VASP_eV": {"Mo and Ta at 400 eV": -10.3, "Mo_pv and Ta_pv at 400 eV": -6.662, "Mo_sv_GW and Ta_sv_GW at 900 eV": -6.551}}, {"distance_Å": 2.0, "all_electrons_eV": -8.118, "VASP_eV": {"Mo and Ta at 400 eV": -9.294, "Mo_pv and Ta_pv at 400 eV": -8.048, "Mo_sv_GW and Ta_sv_GW at 900 eV": -8.098}}, {"distance_Å": 2.2, "all_electrons_eV": -7.605, "VASP_eV": {"Mo and Ta at 400 eV": -7.94, "Mo_pv and Ta_pv at 400 eV": -7.561, "Mo_sv_GW and Ta_sv_GW at 900 eV": -7.598}}, {"distance_Å": 2.4, "all_electrons_eV": -6.418, "VASP_eV": {"Mo and Ta at 400 eV": -6.481, "Mo_pv and Ta_pv at 400 eV": -6.385, "Mo_sv_GW and Ta_sv_GW at 900 eV": -6.403}}]}, "notes_on_the_results": {"doubts": ["At 1.4, 1.5, 1.6, 2 Å a coupled-cluster amplitude is over 0.25, so one determinant describes the pair poorly, and MP2 and CCSD(T) are less sure there.", "At 1.4, 1.5, 1.6, 1.8 Å MP2 is over 1.5 eV and over 10% from CCSD(T), so its second order isn't enough there."]}, "run_times": ["a free atom's levels in PySCF, in r²SCAN and then Hartree–Fock, to choose its frozen core, 2 runs (1 atoms): 10 to 37 s each on 16 vCPUs (AMD EPYC).", "all-electron runs of a free atom in PySCF: a search of its configurations in r²SCAN, and then LDA, PBE0, ωB97M-V, Hartree–Fock, MP2 and CCSD(T), 2 runs (1 atoms): 251 to 388 s each on 16 vCPUs (Intel Xeon).", "all-electron runs of the pair at each distance in PySCF: a search of its configurations in r²SCAN, and then LDA, PBE0, ωB97M-V, Hartree–Fock, MP2 and CCSD(T) (2 atoms): 11,726 s on 32 vCPUs (AMD EPYC).", "a search of the pair's configurations, in all-electron Hartree–Fock in PySCF (2 atoms): 5,339 s on 32 vCPUs (AMD EPYC).", "all-electron runs of a free atom in PySCF, from each high-spin filling of its s and d orbitals: r²SCAN, LDA, PBE0, ωB97M-V, Hartree–Fock, MP2 and CCSD(T), 2 runs (1 atoms): 195 to 281 s each on 16 vCPUs (Intel Xeon).", "all-electron r²SCAN single points without spin in PySCF, of the pair and its atoms (2 atoms): 618 s on 16 vCPUs (AMD EPYC)."]}